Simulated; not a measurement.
{"formula": "Na3MnRh3S8", "space_group": "R-3m", "property": "magnetic ground state among collinear orders", "method": {"name": "r²SCAN", "program": "dft", "known_error": "On insulators without a U in our tests, it told rightly whether a magnet has a net moment or is an antiferromagnet in 124 of 135, missed measured ordered moments by 0.4 μB on average, and gave an order to 9 of 22 that really have none. Its competing phases and elements may have used any of our builds. Put on one zero, their energies agreed within 0.13 meV per atom in nine of ten, but about one magnetic run in fifty ended in another state."}, "notes": ["The moments are spins alone, and a site's is that within a sphere whose radius is about 0.4 of its atom's shortest bond.", "A label such as S2 counts that element's sites, in the structure's order."], "caution": "Some of these results are doubtful; see the notes after them.", "structure": {"cell": {"a": 7.082, "c": 19.375}, "sites": [["Na", "9d", 0.5, 0, 0.5], ["Mn", "3a", 0, 0, 0], ["Rh", "9e", 0.5, 0, 0], ["S", "6c", 0, 0, 0.2702], ["S", "18h", 0.1656, 0.8344, 0.0638]], "relaxed_in": "r²SCAN", "starting_structure": "a calculated one from the Alexandria database"}, "values": {"magnetic_order": "antiferromagnetic", "kind_of_order_is_decided_in_this_method": true, "net_moment_μB_per_formula_unit": 0.0, "site_moments_μB": {"Mn": [3.12, -3.12], "S2": [0.05, -0.05]}, "list_of_orders": [{"order": "the ground state's order (spins opposed in 2/3 of the Mn–Mn pairs at 7.08 Å and 2/3 at 7.64 Å)", "energy_meV_per_magnetic_atom": -12.6}, {"order": "spins opposed in 2/3 of the Mn–Mn pairs at 7.08 Å and 1/3 at 7.64 Å", "energy_meV_per_magnetic_atom": -12.2}, {"order": "spins opposed in none of the Mn–Mn pairs at 7.08 Å and all at 7.64 Å", "energy_meV_per_magnetic_atom": -1.9}, {"order": "parallel spins", "energy_meV_per_magnetic_atom": 0}]}, "ground_state": {"method": "r²SCAN", "program": "dft", "energy_above_hull_meV_per_atom": 13}, "notes_on_the_results": {"notes": ["By their coarse meshes of k-points, the list's energies can be several meV off.", "Spins are opposed in 2/3 of the Mn–Mn pairs at 7.08 Å and in 2/3 at 7.64 Å. The spins form alternating (012) layers, 5.2 Å apart. With its spins parallel, the net moment is 3.00 μB per formula unit, which counts the spin outside the spheres too.", "This is the lowest state found from four collinear starts. The list's distances and energies, per Mn, are from rougher runs with fewer k-points, on the structure relaxed from parallel spins. With the full k-points, and relaxed only where that promised a gain, this state lies 12.3 meV per Mn below parallel spins. Relaxing this order promised next to no gain, so its structure is the one to which the parallel start relaxed.", "By our own fit to the orders' energies, the Mn–Mn pairs at 7.08 Å favour opposed spins, yet this order has 1/3 of them parallel. So a non-collinear order, which this search leaves out, is likely to be lower.", "Without a U, the gap in r²SCAN of a compound with moments on an open d shell can be several times too narrow."]}}